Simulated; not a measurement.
{"formula": "FeAsO4", "space_group": "P6_422", "property": "magnetic ordering temperature, exchange couplings and magnons", "method": {"name": "r²SCAN+U (U = 2.5 eV on Fe) fit to collinear orders' energies, with a classical Monte Carlo", "program": "The DFT code and UppASD 6.0.2", "known_error": "On oxides and fluorides with a U it was mostly too low, and came within a quarter of the measured ordering temperature for 7 of 9 in our first test but only 1 of 11 in a second, where it gave 0.1 to 2 times the measured one, and it was far too high for a ferromagnetic iodide."}, "notes": ["These values belong to the calculated collinear order, which may well not be the real one, and another order would have others.", "The couplings are from the energies of collinear orders, with the relaxed crystal held. 13 runs were made, in cells of up to 36 atoms. The k-meshes have 15 to 32 points.", "The model leaves out anisotropy, which can hold a collinear order against a small gain.", "The Curie–Weiss temperature is much rougher than an ordering temperature, and can have the wrong sign where couplings compete.", "A coupling's neighbours are the number of such pairs that an atom of its first site has, on average.", "With the same couplings, quantum spins S would have mean-field and Curie–Weiss temperatures (S + 1)/S times as large as these classical ones.", "With a U the couplings and magnons may still be too strong. Classical spins order too low, which can hide that in the temperature.", "The remaining notes are on the crystal's structure and ground state.", "A non-collinear magnetic order, of which none was calculated, may be lower.", "In our tests on oxides, the gap in r²SCAN with a U missed measured ones by 0.5 eV on average, and was about as often too wide as too narrow.", "r²SCAN+U can choose the wrong magnetic order, or give one to a crystal that really has none."], "caution": "Some of these results are doubtful; see the notes after them.", "structure": {"cell": {"a": 5.538, "c": 12.13}, "sites": [["Fe", "3c", 0.5, 0, 0], ["As", "3d", 0.5, 0, 0.5], ["O", "12k", 0.1925, 0.4131, 0.7543]], "relaxed_in": "r²SCAN+U (U = 2.5 eV on Fe)", "starting_structure": "a calculated one from the Open Quantum Materials Database"}, "values": {"neel_temperature_K": null, "mean_field_temperature_K": null, "curie_weiss_temperature_K": -154, "model_keeps_the_order": false, "magnon_bandwidth_meV": null, "mean_spins_with_what_they_induce_μB": {"Fe": 5.0}, "chief_couplings": [{"pair": "Fe–Fe", "distance_Å": 4.9, "neighbours": 4, "spins": "opposed", "J_meV": -1.34}, {"pair": "Fe–Fe", "distance_Å": 5.54, "neighbours": 4, "spins": "parallel", "J_meV": -2.65}, {"pair": "Fe–Fe", "distance_Å": 6.27, "neighbours": 4, "spins": "opposed", "J_meV": -5.96}, {"pair": "Fe–Fe", "distance_Å": 8.55, "neighbours": 4, "spins": "parallel", "J_meV": -0.02}, {"pair": "Fe–Fe", "distance_Å": 9.4, "neighbours": 4, "spins": "parallel", "J_meV": -0.02}]}, "ground_state": {"method": "r²SCAN+U", "program": "dft", "energy_above_hull_meV_per_atom": 71, "magnetic_order": "antiferromagnetic"}, "notes_on_the_results": {"notes": ["They are fitted to E = −Σ J e·e over pairs of unit vectors, so a positive J favours parallel spins. There are 6 couplings, out to 9.4 Å, which take in those of longer bonds. Of the couplings, 1 is too small to tell from none, and taken as none. The fit has no separate term for 2 bonds within that reach, the shortest at 8.37 Å, so their couplings are either missing or taken in by others. The fit misses the energies by 0.01 meV per spin, where those energies span 29 meV per spin.", "All of one atom's couplings add up to: Fe +18.5 meV. In such a sum each counts as positive where it favours this order. In the model, parallel spins lie 29 meV per spin above this order, with the structure held.", "Cooled in UppASD, the model ends in a spiral or canted state, 4.0 meV per spin below this order. That gain is 30.0% of the cooled state's energy. In that state the Fe–Fe pairs at 4.90 Å that are opposed in this order have a mean cosine of +0.50, and the Fe–Fe pairs at 5.54 Å that are parallel in this order have a mean cosine of −0.50.", "In a classical Monte Carlo (UppASD) the cooled state orders at 67 K, against 102 K in mean field. Since that state isn't the collinear order that was calculated, neither of its temperatures is given as a value.", "The remaining notes are on the crystal's structure and ground state.", "The crystal lies 71 meV per atom above another structure of this formula, one from our own calculations in space group Pbcn.", "Another structure of this formula, a measured one (COD 1544550) in space group P2_1/c, lies 68 meV per atom below the crystal."]}, "run_times": {"this_property": ["r²SCAN+U single point, 7 runs (spin-polarised): from 26 s (18 atoms, 32 k-points) to 79 s (36 atoms, 15 k-points) on 4 vCPUs (Intel Xeon), summing to 5.9 min.", "r²SCAN+U single point, 6 runs (36 atoms, spin-polarised): from 11 s to 19 s (both of those: 15 k-points) on 16 vCPUs (Intel Xeon), summing to 94 s.", "UppASD, classical Heisenberg Monte Carlo temperature scan with the model's ground state (6 spins and 60 couplings per cell, supercells of some thousands of spins): 36 s on 16 vCPUs (Intel Xeon).", "Together these used 58 vCPU-minutes."]}}